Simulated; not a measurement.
{"step": "Ir(C2H4)2(acac)* → Ir(CH3C(O)CC(CH3)O)(C2H4)2* + H*", "covered_by": "H*, 10 in the cell, or 5.5 a nm²", "abbreviations": {"acac": "acetylacetonate, C5H7O2"}, "face": "Ir(211)", "about": "Part of a network of reactions for the thermal atomic layer deposition of Ir on itself. The slab was cut from the crystal at rev-vdW-DF2's lattice (a = 3.859 Å), and is 8.5 Å thick, with its lowest 50% of atoms held. It has (111) terraces three atoms wide, between (100) steps. In rev-vdW-DF2's tests of this slab with Cl, CO and an adatom, a finer k-mesh than the energies' moved an energy of adsorption by up to 0.008 eV (0.4%), a wider cell (where the site was the same) by 0.009 eV (0.5%), and more held layers by 0.02 eV (1.2%), where the percentages are of those energies' mean size.", "method": "Plane-wave PAW DFT in our DFT code. rev-vdW-DF2 made the structures and vibrations, from starts that learned potentials proposed, and r²SCAN+rVV10, optB88-vdW and RPBE are single points on those structures. optB88-vdW is close kin to rev-vdW-DF2, so their agreement shows little. RPBE has no dispersion, so it binds large fragments too weakly, to the slab and to each other. A star marks what is adsorbed. Energies are electronic, with no zero-point energy unless they say so. PET-MAD ran with D3 dispersion. The slab is Ir120, with its lowest 60 atoms held, in a cell of 1.82 nm² by 27.5 Å, with a dipole correction. Its k-mesh is 2×2 shifted for structures and 2×2 shifted for energies, which are extrapolated from a Gaussian smearing of 0.2 eV. Each energy had a search for lower electronic states. rev-vdW-DF2's also tested for a magnet, and the other methods have spin only where it found one. In a bond or a structure the slab's atoms are marked (s) and the layer's (l), and z is from the slab's highest atom under the layer alone. Atoms count as bonded within 1.22 times the sum of their covalent radii plus 0.1 Å, and hollows of different stacking aren't told apart. Wavenumbers are with the slab held still, so by the reduced mass the stretch of a bond to one of its atoms is too low, by up to about half where that atom is much the lighter. The layer is held still too, so the stretch of a heavy atom's bond to one of its light atoms can be several times too low. The layer's copies are spectators, and whatever the equation names is added to them. Every structure has that same count, which stay whole on the slab but are arranged anew, and its energy is taken against the layer alone, as its own search arranged it, which needn't be the lowest way. What is added can squeeze the spectators into the rest of a small cell, which can cost more than on a wide face at this coverage. Only a metal atom that is added, bare or in a complex, may bond to spectators, and not if one of its ligands is their like. Any other bond to one counts as another species, and so as another step. Whether such a layer would form, or last at a process's temperature, isn't tested here. Each reactant and product is at its lowest found, in a cell of its own with the whole layer. But Ir(C2H4)2(acac)* was sought by landing the free molecule, so a lower form may lie behind a barrier. A path may pass through such a form, and the values still count from the given one.", "the_layer_alone_in_rev-vdW-DF2": {"copies_by_their_bonds": {"H to 2 Ir": 10}}, "search": "The learned potential PET-MAD began 18 scans and 40 guesses with the bonds half made, tried tops in 64 further arrangements of the spectators, and refined the lowest. DFT tried 3 of its lowest paths, and a lower one may exist. Moves between sites, of the spectators too, are taken to be faster than the step.", "known_errors": ["Against 15 barriers of small molecules on Ru, Rh, Ir and NiAl, derived from measurements (three are those of functionals that match molecular beams, one of them RPBE), the mean absolute error was 0.41 eV (46% of the mean size) in rev-vdW-DF2, 0.50 (55%) in r²SCAN+rVV10, 0.35 (39%) in optB88-vdW and 0.16 (18%) in RPBE. On average rev-vdW-DF2 put the 7 from the gas 0.56 eV (77%) too low, the 5 splittings on the surface 0.29 eV (31%) too low and the 3 recombinations 0.28 eV (22%) too high. In rev-vdW-DF2, 29 differences between them of over 0.2 eV (0.87 on average) were 58% off, and 86% had the right sign. So rev-vdW-DF2 missed our pass mark (0.2 eV and 25%, with differences under 50% off and 85% right in sign). RPBE met it. Trends between faces are barely tested. No measured case had a halogen, a precursor or a large ligand, or was on Mo or a silicide.", "In all 26 whole reactions that were checked against tabulated enthalpies (of metal halides, carbonyls and RuO₄), all four methods put the way from the gaseous precursor to the film too far uphill, by a mean 1.6 to 1.9 eV a molecule (47% to 57% of the mean size). Their spread doesn't show this error, and how it's shared among the steps is unknown.", "That check is of clean faces. Among spectators only two values were checked, water's binding among O on Ru and CO's barrier to burning among O on Rh (with 0.44 of a layer, against the measured 0.5), and the mean absolute error was 0.18 eV (20% of the mean size) in rev-vdW-DF2, 0.33 (37%) in r²SCAN+rVV10, 0.18 (21%) in optB88-vdW and 0.27 (30%) in RPBE. These are too few for a pass.", "A lower arrangement may exist. A fragment that is no step's reactant has seldom had such a start.", "Of 161 random states and tops on covered faces, a search twice as long from another seed found one lower by over 0.1 eV for 29 (18%), by 1.12 eV at most, and only a higher one for 25. It found one for 1 of the 2 that had none.", "In 14 random cases with no spin in the narrower cells, VASP's r²SCAN+rVV10 gave the saddles' heights over their two ends within 0.008 eV of this program's on average (1.0% of their mean size), and 0.04 eV at worst."], "outcome": "The top is a saddle that was converged on DFT's forces, with a negative curvature along its mode. DFT relaxations from its two sides gave the structures before and after it. Those could stop at 0.05 eV/Å, so either may be a shelf and no true minimum.", "top_above_the_reactants_eV": {"covered": {"rev-vdW-DF2": 1.06, "r²SCAN+rVV10": 1.07, "optB88-vdW": 1.14, "RPBE": 1.09, "range": "0.08 eV, 7% of their mean size (0.08 eV without RPBE)"}, "clean": {"rev-vdW-DF2": 0.83, "r²SCAN+rVV10": 0.93, "optB88-vdW": 0.8, "RPBE": 0.57}}, "top_above_the_free_molecule_eV": {"covered": {"rev-vdW-DF2": -0.94, "r²SCAN+rVV10": -1.55, "optB88-vdW": -0.84, "RPBE": 1.64, "range": "3.19 eV, 257% of their mean size (0.71 eV without RPBE)", "signs": "differ, but only by RPBE's"}, "clean": {"rev-vdW-DF2": -2.37, "r²SCAN+rVV10": -2.98, "optB88-vdW": -2.3, "RPBE": 0.11}}, "rise_of_the_top_from_the_clean_face_eV": {"rev-vdW-DF2": 1.42, "r²SCAN+rVV10": 1.43, "optB88-vdW": 1.46, "RPBE": 1.53, "range": "0.11 eV, 8% of their mean size (0.04 eV without RPBE)", "signs": "agree"}, "entrance": "PET-MAD pressed the molecule through the layer onto the slab and lifted it off in several ways, and DFT relaxed only the highest point of the lowest one or two, with the height of its centre held and springs that keep its bonds from stretching far, which can raise it. A point whose layer then moved by over 0.8 Å is passed over, so the easiest way in may be lower. It lay 3.0 Å from the slab, and at -0.67 eV against the free molecule in rev-vdW-DF2. So no clear barrier over the gas was seen, but the potential may hide one further in.", "rates": {"about": "By transition-state theory, at kT/h over the highest in free energy of the top and the two sides, with no tunnelling, diffusion or count of equivalent paths. Where two fragments meet, a constant is per site, and is to be multiplied by both coverages. The adsorbate's atoms vibrate harmonically on a rigid slab, with imaginary modes and those under 50 cm⁻¹ raised to that, which understates the entropy of what is loosely bound. They leave out the layer's own vibrations and the entropy of its arrangements. The products apart have no energy here, so no rise to them is counted.", "°C": [200, 300, 400], "forward": {"rev-vdW-DF2_zero_point_change_to_the_top_eV": -0.17, "rev-vdW-DF2_prefactor_over_the_top_at_300_°C_per_s": "2.3e+13", "log10_rate_constant_per_s": {"rev-vdW-DF2": [3.8, 5.5, 6.8], "r²SCAN+rVV10": [3.8, 5.5, 6.8], "optB88-vdW": [3.0, 4.9, 6.2], "RPBE": [3.5, 5.3, 6.6], "range": [0.8, 0.6, 0.6], "range_without_RPBE": [0.8, 0.6, 0.6]}}, "from_the_gas": {"about": "Of an ideal gas that is trapped at every collision, and then either leaves or takes this step, on 15 sites a nm². It assumes a free way to where the path begins, which may be a ready hole in the layer, so the real chance may be orders of magnitude lower.", "collisions_per_site_and_s_at_10_Pa": [4300.0, 3900.0, 3600.0], "log10_chance_per_collision_if_the_way_in_is_free": {"rev-vdW-DF2": [0.0, 0.0, 0.0], "r²SCAN+rVV10": [0.0, 0.0, 0.0], "optB88-vdW": [0.0, 0.0, 0.0], "RPBE": [-22.3, -19.4, -17.3], "range": [22.3, 19.4, 17.3], "range_without_RPBE": [0.0, 0.0, 0.0]}}}, "in_rev-vdW-DF2": {"apart": {"Ir(C2H4)2(acac)*": "Ir to 2 Ir; C to 1 Ir (×2); O to 1 Ir", "H*": "H to 2 Ir"}, "along_the_path": {"before": {"eV_against_the_top_on_the_structures_mesh": -0.55, "parting_C20–H21_Å": 1.1, "bonded": "Ir to 1 Ir; C to 1 Ir (×2)"}, "top": {"eV_against_the_top_on_the_structures_mesh": 0.0, "parting_C20–H21_Å": 1.53, "bonded": "Ir to 1 Ir; C to 2 Ir; H to 1 Ir; C to 1 Ir"}, "after": {"eV_against_the_top_on_the_structures_mesh": -0.68, "parting_C20–H21_Å": 2.81, "bonded": "Ir to 1 Ir; C to 2 Ir; H to 2 Ir; C to 1 Ir"}}, "at_the_top": {"bonds_to_the_slab_Å": {"Ir1–Ir(s)": [2.73], "C20–Ir(s)": [2.12, 2.15], "H21–Ir(s)": [1.66], "C22–Ir(s)": [2.23]}, "own_bonds_Å": {"Ir1–C2": 2.13, "Ir1–C5": 2.19, "C2–C5": 1.41, "Ir1–C8": 2.12, "Ir1–C11": 2.13, "C8–C11": 1.44, "C14–C18": 1.5, "Ir1–O19": 2.16, "C18–O19": 1.26, "C18–C20": 1.46, "C20–C22": 1.5, "C22–C23": 1.5, "Ir1–O27": 2.05, "C22–O27": 1.32}, "bader_charge_e": 0.07, "bader_charges_e": {"Ir1": 0.74, "C2": -0.07, "C5": -0.12, "C8": -0.07, "C11": -0.11, "C14": 0.0, "C18": 0.83, "O19": -1.08, "C20": -0.25, "C22": 0.62, "C23": 0.02, "O27": -1.03}, "work_function_eV": {"the_layer_alone": 5.71, "with_it": 4.69}, "wavenumbers_cm-1": "852i 30 37 51 66 74 108 117 125 139 155 158 180 182 201 216 225 263 291 313 333 386 418 436 465 478 493 509 576 592 603 657 748 796 808 812 825 899 907 908 944 963 980 982 994 999 1006 1023 1152 1162 1184 1193 1216 1225 1275 1331 1335 1384 1391 1401 1406 1410 1413 1458 1467 1490 1923 2919 2921 2944 2980 2991 2993 3008 3030 3030 3044 3051 3058 3095 3114", "to_the_nearest_spectators_Å": ["H12–H(l) 2.73", "H6–H(l) 2.83", "H13–H(l) 2.89"], "structure_Å": "Ir1 0.00 0.00 2.48; C2 -1.45 -1.16 3.52; H3 -1.02 -2.02 4.03; H4 -2.02 -0.47 4.15; C5 -1.74 -1.28 2.15; H6 -2.56 -0.70 1.70; H7 -1.54 -2.22 1.63; C8 1.24 -0.78 4.01; H9 0.72 -1.24 4.85; H10 1.95 0.00 4.29; C11 1.47 -1.52 2.79; H12 2.42 -1.36 2.28; H13 1.08 -2.54 2.71; C14 -2.17 3.82 2.94; H15 -2.82 4.08 2.08; H16 -2.79 3.44 3.75; H17 -1.66 4.75 3.23; C18 -1.19 2.78 2.50; O19 -1.37 1.60 2.93; C20 -0.05 3.12 1.65; H21 0.11 4.64 1.69; C22 1.30 2.55 1.95; C23 2.49 3.46 2.08; H24 2.55 3.78 3.13; H25 3.41 2.92 1.83; H26 2.41 4.35 1.44; O27 1.47 1.43 2.62; Ir(s) 0.87 -0.84 0.02; Ir(s) 0.40 1.83 0.03; Ir(s) -0.20 4.55 0.06; H(l) 3.13 -3.09 0.28; H(l) -4.44 0.85 0.26; H(l) 1.87 -4.83 1.13"}}, "notes": ["In RPBE the reactant lies above the free molecule at this structure, so barriers and rates from that state mean little there."], "doubts": ["Some of these results are doubtful; see the notes after them."], "notes_on_the_results": {"doubts": ["On PET-MAD 16 of 112 starts of Ir(C2H4)2(acac)* on the clean face broke up, so it may split as it lands. Its state is only the lowest that stayed whole."]}, "run_times": ["a search for a fragment's layers with the learned potential PET-MAD (163 atoms): 3,599 s on 16 vCPUs (AMD EPYC).", "anneals by molecular dynamics, and relaxations with a learned potential, and not DFT (130 atoms): 64 s on one shared H100.", "relaxations with a learned potential, and not DFT (130 atoms): 1 s on one shared H100.", "rev-vdW-DF2 relaxation of a slab in our DFT code, 4 runs (130 atoms): 131 to 173 s each on 16 vCPUs (AMD EPYC).", "rev-vdW-DF2 single point on a slab in our DFT code, with a search for lower electronic states, 4 runs (130 to 157 atoms): 123 to 944 s each on 16 vCPUs (AMD EPYC, Intel Xeon).", "a search for a fragment's poses with the learned potential PET-MAD (147 atoms): 2,318 s on 16 vCPUs (AMD EPYC).", "a search for a step's saddles with the learned potential PET-MAD, 2 runs (147 to 157 atoms): 2,563 to 3,023 s each on 16 vCPUs (Intel Xeon).", "a search for a fragment's poses among spectators with the learned potential PET-MAD (157 atoms): 2,726 s on 16 vCPUs (Intel Xeon).", "rev-vdW-DF2 search for a saddle and its ends in our DFT code, with the learned potential PET-MAD choosing the steps (157 atoms): 4,746 s on 16 vCPUs (AMD EPYC).", "r²SCAN+rVV10 single point on a slab in our DFT code, with a search for lower electronic states, 2 runs (130 to 157 atoms): 235 to 432 s each on 16 vCPUs (AMD EPYC).", "optB88-vdW single point on a slab in our DFT code, with a search for lower electronic states, 2 runs (130 to 157 atoms): 80 to 87 s each on 16 vCPUs (AMD EPYC).", "RPBE single point on a slab in our DFT code, with a search for lower electronic states, 2 runs (130 to 157 atoms): 65 to 78 s each on 16 vCPUs (AMD EPYC).", "rev-vdW-DF2 force constants of an adsorbate by finite differences in our DFT code, 5 runs (157 atoms): 1,323 to 1,701 s each on 16 vCPUs (AMD EPYC)."]}